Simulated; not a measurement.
{"formula": "TiF3", "space_group": "R-3c", "property": "relaxed structure and ground state", "method": {"name": "PBE0", "program": "dft", "in_general": "The crystal is relaxed with density functional theory in a plane-wave PAW code, using PBE0, a hybrid functional with a quarter of exact exchange, with spin. DFT starts from a learned potential's guess (PET-MAD or PET-OMat) where that lies near the starting structure, and from the starting structure too where the guess goes far. A few collinear magnetic orders are tried wherever a moment survives, and the relaxation keeps the starting symmetry unless such an order lowers it. All this is at 0 K, for perfectly ordered crystals, without zero-point energy, spin–orbit coupling, a Hubbard U or long-range dispersion forces. Here r²SCAN relaxes each crystal first and searches its magnetic orders. PBE0 then relaxes it again on a coarser k-mesh, and its energy is corrected to the usual mesh by the change that r²SCAN shows between the two. In HSE06, where we tested it, that leaves an error of about 2 meV per atom in an insulator, and up to 20 in a metal. Where both functionals give a crystal no moments and a gap of over 0.15 eV, and r²SCAN shows that the coarser mesh displaces its structure, that is corrected in the same way."}, "caution": "Some of these results are doubtful; see the notes after them.", "structure": {"cell": {"a": 5.569, "c": 13.659}, "sites": [["Ti", "6b", 0, 0, 0], ["F", "18e", 0.4894, 0, 0.25]], "relaxed_in": "PBE0", "starting_structure": "a measured one from the Crystallography Open Database", "before_relaxation": {"space_group": "R-3c", "cell": {"a": 5.434, "c": 13.642}, "sites": [["Ti", "6b", 0, 0, 0], ["F", "18e", 0.4397, 0, 0.25]]}}, "values": {"volume_Å3_per_atom": 15.28, "density_g_per_cm3": 2.85, "band_gap_eV": 3.28, "least_direct_gap_eV": 3.32, "magnetic_order": "ferromagnetic", "net_spin_moment_μB_per_formula_unit": 1.0, "largest_atomic_spin_moment_μB": 0.71}, "measured": ["Measured at an unlisted temperature: a = 5.434 Å and c = 13.642 Å (Hoppe and Becker, Zeitschrift für anorganische und allgemeine Chemie 568, 126, 1989; COD 1540115). The relaxed volume is 5.2% larger. In the measured cell, the relaxed fractional coordinates put every atom within 0.27 Å of its measured place."], "notes_on_the_results": {"notes": ["Relaxed TiF₃: space group R-3c, 8 atoms in the primitive cell, 15.28 Å³ per atom, 2.85 g/cm³", "Neighbours: Ti has 6 F at 1.97 Å [TiF₆ octahedron]. F has 2 Ti at 1.97 Å (177° apart). The shortest Ti–Ti distance is 3.94 Å.", "DFT ends in this structure both from the starting structure and from a learned potential's guess. Those two relaxations were in r²SCAN, from whose result PBE0 went on.", "Formation energy: −3.678 eV per atom, from ω-Ti (space group P6/mmm; PBE0 puts this form 12 meV per atom lower than hcp Ti) and F₂ molecules.", "Magnetism: undecided, since PBE0 can't rank its best parallel and opposed orders. The results here are for the one that is ferromagnetic, with a net moment of 1.00 μB per formula unit (μ₀M = 0.191 T). The pairs that F bridges at over 140° are Ti–F–Ti at 3.94 Å (177°). The moments within atomic spheres, whose radii are about 0.4 of each atom's shortest bond and so grow with it, are Ti 0.71 μB. r²SCAN searched the magnetic orders from 18 collinear starts, and its best with opposed spins was then relaxed in PBE0 too. In PBE0 that lies 0.6 meV per Ti above parallel spins, which is too little to rank them. In r²SCAN itself, the best order with opposed spins lies 6.9 meV per Ti above parallel spins.", "This order strains the crystal by up to 0.4% and shifts atoms by up to 0.06 Å, which is averaged out in the structure above. Before that averaging, Ti has 6 F (2 at 1.92, 2 at 1.98 and 2 at 2.02 Å).", "PBE0 began from r²SCAN's result, and ran on a coarser k-mesh. r²SCAN makes this crystal a metal, unlike PBE0, so it can't correct the energy for that mesh, which may leave it off by a few meV per atom.", "r²SCAN had relaxed the crystal to 14.26 Å³ per atom.", "Band gap (PBE0): 3.28 eV, indirect, from the zone-boundary point k = (0, 0.5, 1) to Γ. Both edges belong to the majority spin. The least direct gap within one spin is 3.32 eV, at the zone-boundary point k = (0, 0.5, 1). On this structure r²SCAN's gap is 0.09 eV, and its least direct gap within one spin is 0.26 eV. Here k is in the reciprocal axes of the conventional cell."]}, "run_times": {"this_calculation": ["r²SCAN single point, 16 runs: from 3 s (8 atoms, 196 k-points, light settings) to 15 s (16 atoms, 32 k-points, spin-polarised) on 4 vCPUs (AMD EPYC), summing to 2.1 min.", "r²SCAN single point, 15 runs (spin-polarised): from 6 s (16 atoms, 108 k-points, light settings) to 52 s (32 atoms, 108 k-points) on 16 vCPUs, summing to 3.4 min.", "r²SCAN relaxation, 8 runs (spin-polarised): from 8 s (8 atoms, 9×9×9 k-mesh, 5 steps) to 2.4 min (32 atoms, 54 k-points, 13 steps) on 16 vCPUs, summing to 5.2 min.", "r²SCAN single point (8 atoms, 108 k-points, spin-polarised): 14 s on 4 vCPUs (AMD EPYC).", "r²SCAN relaxation (8 atoms, 5×5×5 k-mesh, spin-polarised, 9 steps): 40 s on 4 vCPUs (AMD EPYC).", "PBE0 single point, 3 runs (spin-polarised): from 17 s (8 atoms, 60 k-points) to 31 s (16 atoms, 32 k-points) on 16 vCPUs (AMD EPYC), summing to 67 s.", "PBEsol+U single point, 4 runs (spin-polarised): from 3 s (8 atoms, 3×3×3 k-mesh) to 5 s (16 atoms, 12 k-points) on 4 vCPUs (AMD EPYC), summing to 16 s.", "PBEsol+U search for the lowest filling of the orbitals, 2 runs (spin-polarised, light settings): 10 s (8 atoms, 3×3×3 k-mesh) and 35 s (16 atoms, 12 k-points) on 4 vCPUs (AMD EPYC).", "PBE0 single point, 2 runs (spin-polarised): 2.6 min (8 atoms, 4×4×4 k-mesh) and 7.0 min (16 atoms, 32 k-points) on 16 vCPUs.", "PBE0 relaxation, 2 runs (spin-polarised): 83 s (8 atoms, 4×4×4 k-mesh, 9 steps) and 3.4 min (16 atoms, 32 k-points, 11 steps) on 16 vCPUs (AMD EPYC).", "r²SCAN single point with band energies, 2 runs (8 atoms, 9×9×9 k-mesh, spin-polarised): 13 s (bands at 10 k-points) and 19 s (bands at 477 k-points) on 16 vCPUs (AMD EPYC).", "PBE0 single point with band energies (8 atoms, 60 k-points, bands at 2 k-points, spin-polarised): 17 s on 16 vCPUs (AMD EPYC).", "Together these used 6.9 vCPU-hours."]}}